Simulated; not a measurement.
{"material": "BaSn₀.₅Ti₀.₅O₃/LaInO₃ on BaSn₀.₅Ti₀.₅O₃(001)", "family": "junctions of perovskite oxides", "design": {"substrate": "BaSn0.5Ti0.5O3", "face": "001", "first": "BaSn0.5Ti0.5O3", "second": "LaInO3"}, "junction": "BaSn₀.₅Ti₀.₅O₃/LaInO₃ on BaSn₀.₅Ti₀.₅O₃(001)", "structure": "perovskite", "substrate": "BaSn₀.₅Ti₀.₅O₃", "face": "(001)", "method": {"program": "dft", "version": "0.2.0 for most permittivities and relaxations of superlattices", "settings": "PAW at 520 eV. Each layer is relaxed in r²SCAN as a strained bulk crystal. Its band edges are those of a dielectric-dependent hybrid, which is PBE0 with its share of exact exchange set once to the inverse of the layer's electronic permittivity in r²SCAN. r²SCAN adds the shifts from a finer k-mesh and from spin–orbit coupling. The potentials at the atoms of an r²SCAN superlattice line up the two layers, whose middles are held while the interfaces relax, and the barriers are the mean of its two interfaces'."}, "check_against_measurements": {"summary": "The barrier for holes was compared with five measured junctions (Schafranek et al., 2011; Treske et al., 2015; Baniecki et al., 2017; Kim et al., 2019; Hoffmann et al., 2026), which are too few for a verdict. Two of the five are photoemission values that their authors think 0.3 and 0.4 eV too small, and two more junctions were left out since laboratories disagree. Its mean error was 0.58 eV in a value, more than the measured values' mean size of 0.34 eV, and 0.43 eV in a change between two junctions, which beats predicting no change (0.73 eV) only through one of the five. Two barriers calculated as 1.1 eV were measured as 0.16 and 0.30 eV, and one calculated as −0.54 eV as 0.15 eV. HSE06, which hadn't been chosen beforehand, did better on the same five, with 0.37 eV in a value and 0.16 eV in a change. The barrier for electrons did worse than predicting no change, with a mean error of 1.2 eV on six junctions, whose values were derived from valence offsets and gaps, or from tunnelling fits that their authors call underestimates (Kim et al., 2017 and 2019; Cho et al., 2021). Alloys and the gaps are unchecked.", "properties": {"barrier for holes": {"bar": "missed, with too few cases, an error in a change of 0.43 eV, against a bar of 0.35 and 0.73 for predicting no change, and an error in a value of 0.58 eV, against a bar of 0.17", "least_change_taken_as_resolved": "0.75 eV"}}, "failed": {"barrier for electrons": "an error in a change of 0.83 eV, against a bar of 0.13 and 0.27 for predicting no change"}}, "warnings": "An alloy is one small ordered cell, the interfaces are undoped, and the atoms don't vibrate. Whether a layer could be grown, or would relax its strain, separate or take another structure, is untested. Each bulk layer keeps a centre of inversion, so a ferroelectric is calculated unpolarised. The superlattice's free planes can polarise. In five junctions with a titanate, barring their moves in the plane changed the r²SCAN line-up by up to 0.05 eV. Relaxed in the DFT code's r²SCAN, eleven alloys' lattice constants lay from 0.1% below to 0.8% above the interpolated ones, so an alloy's strains can be out by that much. Two B cations in equal amounts are in rock-salt order, whose gap may be far from a random alloy's. The layers share an AO plane at one interface and a BO₂ plane at the other, and the barriers are the mean of the two. Those planes leave no charge even where the cations' valences differ, so any electron gas is left out.", "definitions": "The barrier for electrons is the second layer's conduction edge less the first's, and that for holes is the first's valence edge less the second's. Of the four methods, the last is the result, and the only one that the check against measurements speaks of. The substrate only sets the lattice in the plane. Strain is positive under tension, against a lattice that in an alloy is interpolated linearly between calculated ones.", "barriers_from_the_first_layer_into_the_second_eV": {"r²SCAN": {"electrons": 0.579, "holes": -0.439}, "HSE06": {"electrons": 0.456, "holes": -0.556}, "dielectric-dependent hybrid": {"electrons": 0.499, "holes": -0.431}, "that hybrid with spin–orbit coupling": {"electrons": 0.503, "holes": -0.429}}, "calculated_alignment": "staggered (type II)", "layers": [{"material": "BaSn₀.₅Ti₀.₅O₃", "is_an_ordered_model_of_an_alloy": true, "strains_along_the_cell_vectors_in_the_plane_percent": [0.0, 0.0], "principal_strains_in_the_plane_percent": [0.0, 0.0], "strain_along_the_growth_percent": -0.02, "mean_bonds_A": {"Sn–O": 2.079, "Ti–O": 1.984}, "mean_B_O_B_angles_degrees": {"in the plane": 180.0, "across the plane": 180.0}, "electronic_permittivity_r2scan": 4.87, "share_of_exact_exchange": 0.205, "orbitals_of_the_edges_r2scan": {"valence": {"O 2p": 1.0}, "conduction": {"O 2p": 0.104, "Ti 3d": 0.849, "Ba 6s": 0.041}}, "gap_eV": {"r²SCAN": 3.412, "HSE06": 4.484, "dielectric-dependent hybrid": 4.805, "that hybrid with spin–orbit coupling": 4.799}, "structure_before_relaxing_A": {"symbols": ["O", "O", "O", "O", "O", "O", "O", "O", "O", "O", "O", "O", "Sn", "Ti", "Ti", "Sn", "Ba", "Ba", "Ba", "Ba"], "cell": [[5.745, 0.0, 0.0], [0.0, 5.745, 0.0], [0.0, 0.0, 8.125]], "positions": [[1.292625, 1.579875, -0.203116], [4.165125, 1.292625, 0.203116], [1.579875, 4.452375, -0.203116], [4.452375, 4.165125, 0.203116], [0.287262, 0.0, 2.03125], [2.585238, 2.8725, 2.03125], [1.292625, 1.579875, 4.265616], [4.165125, 1.292625, 3.859384], [1.579875, 4.452375, 4.265616], [4.452375, 4.165125, 3.859384], [-0.287262, 0.0, 6.09375], [3.159762, 2.8725, 6.09375], [0.0, 0.0, 0.0], [2.8725, 2.8725, 0.0], [0.0, 0.0, 4.0625], [2.8725, 2.8725, 4.0625], [2.8725, 0.0, 2.03125], [0.0, 2.8725, 2.03125], [2.8725, 0.0, 6.09375], [0.0, 2.8725, 6.09375]]}, "structure_after_relaxing_A": {"symbols": ["O", "O", "O", "O", "O", "O", "O", "O", "O", "O", "O", "O", "Sn", "Ti", "Ti", "Sn", "Ba", "Ba", "Ba", "Ba"], "cell": [[5.745, 0.0, 0.0], [0.0, 5.745, 0.0], [-5.4e-05, 0.0, 8.123369]], "positions": [[1.469804, 1.469876, 8.123188], [4.275129, 1.46987, 0.0002], [1.469817, 4.27513, 8.123168], [4.275142, 4.275124, 0.000181], [0.000243, 4.3e-05, 2.078395], [2.87223, 2.872543, 1.983289], [1.402602, 1.40263, 4.061884], [4.342331, 1.402624, 4.061504], [1.402615, 4.342376, 4.061865], [4.342344, 4.34237, 4.061484], [5.744703, -4.3e-05, 6.044973], [2.872716, 2.872457, 6.140079], [0.0, 0.0, 0.0], [2.8725, 2.8725, -0.0], [-2.7e-05, 0.0, 4.061684], [2.872473, 2.8725, 4.061684], [2.872493, 0.0, 2.030831], [-2e-05, 2.8725, 2.030853], [2.872453, -0.0, 6.092537], [-3.4e-05, 2.8725, 6.092515]]}}, {"material": "LaInO₃", "is_an_ordered_model_of_an_alloy": false, "strains_along_the_cell_vectors_in_the_plane_percent": [-1.61, -1.61], "principal_strains_in_the_plane_percent": [-1.61, -1.61], "strain_along_the_growth_percent": 1.79, "mean_bonds_A": {"In–O": 2.158}, "mean_B_O_B_angles_degrees": {"in the plane": 144.3, "across the plane": 144.7}, "electronic_permittivity_r2scan": 4.46, "share_of_exact_exchange": 0.224, "orbitals_of_the_edges_r2scan": {"valence": {"O 2p": 0.931, "In 4d": 0.058, "La 4f": 0.008}, "conduction": {"O 2s": 0.251, "O 2p": 0.155, "In 5s": 0.335, "La 5s": 0.022, "La 6s": 0.224, "La 4f": 0.01}}, "gap_eV": {"r²SCAN": 3.552, "HSE06": 4.383, "dielectric-dependent hybrid": 4.873, "that hybrid with spin–orbit coupling": 4.873}, "structure_before_relaxing_A": {"symbols": ["O", "O", "O", "O", "O", "O", "O", "O", "O", "O", "O", "O", "In", "In", "In", "In", "La", "La", "La", "La"], "cell": [[5.745, 0.0, 0.0], [0.0, 5.745, 0.0], [0.0, 0.0, 8.337798]], "positions": [[1.292625, 1.579875, -0.20846], [4.165125, 1.292625, 0.20846], [1.579875, 4.452375, -0.20846], [4.452375, 4.165125, 0.20846], [0.287229, 0.0, 2.084449], [2.585271, 2.8725, 2.084449], [1.292625, 1.579875, 4.377359], [4.165125, 1.292625, 3.960439], [1.579875, 4.452375, 4.377359], [4.452375, 4.165125, 3.960439], [-0.287229, 0.0, 6.253348], [3.159729, 2.8725, 6.253348], [0.0, 0.0, 0.0], [2.8725, 2.8725, 0.0], [0.0, 0.0, 4.168899], [2.8725, 2.8725, 4.168899], [2.8725, 0.0, 2.084449], [0.0, 2.8725, 2.084449], [2.8725, 0.0, 6.253348], [0.0, 2.8725, 6.253348]]}, "structure_after_relaxing_A": {"symbols": ["O", "O", "O", "O", "O", "O", "O", "O", "O", "O", "O", "O", "In", "In", "In", "In", "La", "La", "La", "La"], "cell": [[5.745, 0.0, 0.0], [0.0, 5.745, 0.0], [0.0, 0.0, 8.404418]], "positions": [[1.145948, 1.723392, 7.893455], [4.018448, 1.149108, 0.510963], [1.726552, 4.595892, 7.893455], [4.599052, 4.021608, 0.510963], [0.630116, 0.224633, 2.101105], [2.242384, 3.097133, 2.101105], [1.145948, 1.723392, 4.713173], [4.018448, 1.149108, 3.691246], [1.726552, 4.595892, 4.713173], [4.599052, 4.021608, 3.691246], [5.114884, -0.224633, 6.303314], [3.502616, 2.647867, 6.303314], [-0.0, -0.0, 0.0], [2.8725, 2.8725, 0.0], [0.0, -0.0, 4.202209], [2.8725, 2.8725, 4.202209], [2.951369, -0.264141, 2.101105], [-0.078869, 2.608359, 2.101105], [2.793631, 0.264141, 6.303314], [0.078869, 3.136641, 6.303314]]}}], "superlattice": {"thicknesses_A": {"BaSn₀.₅Ti₀.₅O₃": 22.3, "LaInO₃": 27.3}, "atoms_held": [1, 3, 6, 8, 11, 14, 17, 20, 23, 26, 29, 31, 34, 36, 39, 42, 45, 48, 51, 53, 56, 59, 63, 66, 70, 73, 76, 79, 82, 85, 89, 92, 95, 98, 102, 105, 108, 111, 115, 118], "structure_before_relaxing_A": {"symbols": ["O", "O", "O", "O", "O", "O", "O", "O", "O", "O", "O", "O", "O", "O", "O", "O", "O", "O", "O", "O", "O", "O", "O", "O", "O", "O", "O", "O", "O", "O", "O", "O", "O", "Sn", "Sn", "Sn", "Ti", "Ti", "Ti", "Ti", "Ti", "Sn", "Sn", "Sn", "Ba", "Ba", "Ba", "Ba", "Ba", "Ba", "Ba", "Ba", "Ba", "Ba", "Ba", "O", "O", "O", "O", "O", "O", "O", "O", "O", "O", "O", "O", "O", "O", "O", "O", "O", "O", "O", "O", "O", "O", "O", "O", "O", "O", "O", "O", "O", "O", "O", "O", "O", "O", "O", "O", "O", "O", "O", "In", "In", "In", "In", "In", "In", "In", "In", "In", "In", "In", "In", "In", "La", "La", "La", "La", "La", "La", "La", "La", "La", "La", "La", "La", "La"], "cell": [[5.745, 0.0, 0.0], [0.0, 5.745, 0.0], [-0.000148, 0.0, 49.653623]], "positions": [[1.46971, 1.469876, 49.653443], [1.469804, 1.469876, 8.123188], [1.46975, 1.469876, 16.246557], [4.275075, 1.46987, 8.123569], [4.275021, 1.46987, 16.246938], [1.469722, 4.27513, 49.653423], [1.469817, 4.27513, 8.123168], [1.469763, 4.27513, 16.246537], [4.275088, 4.275124, 8.12355], [4.275034, 4.275124, 16.246919], [0.000243, 4.3e-05, 2.078395], [0.000189, 4.3e-05, 10.201764], [0.000135, 4.3e-05, 18.325133], [2.87223, 2.872543, 1.983289], [2.872176, 2.872543, 10.106658], [2.872122, 2.872543, 18.230027], [1.402602, 1.40263, 4.061884], [1.402548, 1.40263, 12.185253], [1.402494, 1.40263, 20.308622], [4.342331, 1.402624, 4.061504], [4.342277, 1.402624, 12.184873], [4.342223, 1.402624, 20.308242], [1.402615, 4.342376, 4.061865], [1.402561, 4.342376, 12.185234], [1.402507, 4.342376, 20.308603], [4.342344, 4.34237, 4.061484], [4.34229, 4.34237, 12.184853], [4.342236, 4.34237, 20.308222], [5.744703, 5.744957, 6.044973], [5.744649, 5.744957, 14.168342], [2.872716, 2.872457, 6.140079], [2.872662, 2.872457, 14.263448], [2.872608, 2.872457, 22.386817], [0.0, 0.0, 0.0], [5.744946, 0.0, 8.123369], [5.744892, 0.0, 16.246738], [2.872446, 2.8725, 8.123369], [2.872392, 2.8725, 16.246738], [5.744973, 0.0, 4.061684], [5.744919, 0.0, 12.185053], [5.744865, 0.0, 20.308422], [2.872473, 2.8725, 4.061684], [2.872419, 2.8725, 12.185053], [2.872365, 2.8725, 20.308422], [2.872493, 0.0, 2.030831], [2.872439, 0.0, 10.1542], [2.872385, 0.0, 18.277569], [5.74498, 2.8725, 2.030853], [5.744926, 2.8725, 10.154222], [5.744872, 2.8725, 18.277591], [2.872453, 0.0, 6.092537], [2.872399, 0.0, 14.215906], [5.744966, 2.8725, 6.092515], [5.744912, 2.8725, 14.215884], [5.744858, 2.8725, 22.339253], [1.145799, 1.723392, 23.929406], [1.145799, 1.723392, 32.333824], [1.145799, 1.723392, 40.738242], [4.0183, 1.149108, 24.951332], [4.0183, 1.149108, 33.35575], [4.0183, 1.149108, 41.760168], [4.018448, 1.149108, 0.510963], [1.726403, 4.595892, 23.929406], [1.726403, 4.595892, 32.333824], [1.726403, 4.595892, 40.738242], [4.598904, 4.021608, 24.951332], [4.598904, 4.021608, 33.35575], [4.598904, 4.021608, 41.760168], [4.599052, 4.021608, 0.510963], [0.629968, 0.224633, 26.541474], [0.629968, 0.224633, 34.945892], [0.629968, 0.224633, 43.35031], [2.242236, 3.097133, 26.541474], [2.242236, 3.097133, 34.945892], [2.242236, 3.097133, 43.35031], [1.145799, 1.723392, 29.153542], [1.145799, 1.723392, 37.55796], [1.145799, 1.723392, 45.962378], [4.0183, 1.149108, 28.131615], [4.018299, 1.149108, 36.536033], [4.0183, 1.149108, 44.940451], [1.726403, 4.595892, 29.153542], [1.726403, 4.595892, 37.55796], [1.726403, 4.595892, 45.962378], [4.598904, 4.021608, 28.131615], [4.598904, 4.021608, 36.536033], [4.598904, 4.021608, 44.940451], [5.114736, 5.520367, 22.339265], [5.114735, 5.520367, 30.743683], [5.114736, 5.520367, 39.148101], [5.114735, 5.520367, 47.552519], [3.502468, 2.647867, 30.743683], [3.502468, 2.647867, 39.148101], [3.502468, 2.647867, 47.552519], [5.744852, 0.0, 24.440369], [5.744852, 0.0, 32.844787], [5.744852, 0.0, 41.249205], [2.872352, 2.8725, 24.440369], [2.872351, 2.8725, 32.844787], [2.872352, 2.8725, 41.249205], [2.8725, 2.8725, -0.0], [5.744852, 0.0, 28.642578], [5.744852, 0.0, 37.046996], [5.744852, 0.0, 45.451414], [2.872352, 2.8725, 28.642578], [2.872352, 2.8725, 37.046996], [2.872352, 2.8725, 45.451414], [2.95122, 5.480859, 26.541474], [2.95122, 5.480859, 34.945892], [2.951221, 5.480859, 43.35031], [5.665982, 2.608359, 26.541474], [5.665982, 2.608359, 34.945892], [5.665982, 2.608359, 43.35031], [2.793482, 0.264141, 22.339265], [2.793482, 0.264141, 30.743683], [2.793482, 0.264141, 39.148101], [2.793482, 0.264141, 47.552519], [0.078721, 3.136641, 30.743683], [0.078721, 3.136641, 39.148101], [0.078721, 3.136641, 47.552519]]}, "structure_after_relaxing_A": {"symbols": ["O", "O", "O", "O", "O", "O", "O", "O", "O", "O", "O", "O", "O", "O", "O", "O", "O", "O", "O", "O", "O", "O", "O", "O", "O", "O", "O", "O", "O", "O", "O", "O", "O", "Sn", "Sn", "Sn", "Ti", "Ti", "Ti", "Ti", "Ti", "Sn", "Sn", "Sn", "Ba", "Ba", "Ba", "Ba", "Ba", "Ba", "Ba", "Ba", "Ba", "Ba", "Ba", "O", "O", "O", "O", "O", "O", "O", "O", "O", "O", "O", "O", "O", "O", "O", "O", "O", "O", "O", "O", "O", "O", "O", "O", "O", "O", "O", "O", "O", "O", "O", "O", "O", "O", "O", "O", "O", "O", "O", "In", "In", "In", "In", "In", "In", "In", "In", "In", "In", "In", "In", "In", "La", "La", "La", "La", "La", "La", "La", "La", "La", "La", "La", "La", "La"], "cell": [[5.745, 0.0, 0.0], [0.0, 5.745, 0.0], [-0.000148, 0.0, 49.653623]], "positions": [[1.168378, 1.640111, 49.186777], [1.469804, 1.469876, 8.123188], [1.467144, 1.477508, 16.229757], [4.275075, 1.46987, 8.123569], [4.272462, 1.475994, 16.271588], [1.617022, 4.596585, 49.183266], [1.469817, 4.27513, 8.123168], [1.470593, 4.274907, 16.213449], [4.275088, 4.275124, 8.12355], [4.271877, 4.273306, 16.259099], [0.138045, 0.019748, 2.05094], [0.000189, 4.3e-05, 10.201764], [0.068622, -0.026161, 18.314626], [2.720375, 2.887556, 2.059289], [2.872176, 2.872543, 10.106658], [2.796216, 2.894893, 18.236574], [1.408327, 1.372688, 4.135687], [1.402548, 1.40263, 12.185253], [1.439336, 1.370013, 20.427753], [4.345603, 1.397662, 4.038854], [4.342277, 1.402624, 12.184873], [4.35455, 1.413887, 20.165895], [1.374098, 4.326875, 4.132953], [1.402561, 4.342376, 12.185234], [1.452693, 4.396864, 20.491178], [4.335572, 4.344116, 4.03714], [4.34229, 4.34237, 12.184853], [4.305152, 4.384751, 20.256886], [5.717187, 5.741844, 6.056268], [5.744649, 5.744957, 14.168342], [2.888089, 2.871527, 6.151203], [2.872662, 2.872457, 14.263448], [3.087211, 2.639542, 22.294845], [-0.043023, 0.026081, -0.068057], [5.744946, 0.0, 8.123369], [5.742882, 0.00266, 16.249476], [2.872446, 2.8725, 8.123369], [2.85475, 2.880646, 16.23204], [5.776622, -0.011536, 4.071406], [5.744919, 0.0, 12.185053], [5.694182, 0.033937, 20.340874], [2.865284, 2.862953, 4.082525], [2.872419, 2.8725, 12.185053], [2.875618, 2.897175, 20.294568], [2.88657, -0.030771, 2.079891], [2.872439, 0.0, 10.1542], [2.860479, 0.009891, 18.265926], [5.72945, 2.836454, 2.079585], [5.744926, 2.8725, 10.154222], [5.736595, 2.884061, 18.264712], [2.880954, -0.004642, 6.101868], [2.872399, 0.0, 14.215906], [5.738706, 2.867336, 6.102108], [5.744912, 2.8725, 14.215884], [5.772905, 2.94156, 22.36505], [1.120293, 1.74699, 24.279092], [1.145799, 1.723392, 32.333824], [1.147175, 1.728433, 40.732582], [4.008754, 1.076486, 24.733696], [4.0183, 1.149108, 33.35575], [4.023572, 1.162994, 41.759636], [4.038608, 1.129893, 0.060806], [1.876654, 4.691144, 23.982433], [1.726403, 4.595892, 32.333824], [1.72532, 4.600833, 40.732355], [4.632124, 3.992215, 24.870242], [4.598904, 4.021608, 33.35575], [4.593639, 4.03531, 41.762215], [4.650831, 4.055015, 0.05877], [0.62504, 0.158216, 26.575074], [0.629968, 0.224633, 34.945892], [0.63463, 0.236301, 43.32317], [2.294252, 3.129504, 26.565071], [2.242236, 3.097133, 34.945892], [2.239122, 3.108297, 43.323297], [1.166293, 1.718317, 29.138386], [1.145799, 1.723392, 37.55796], [1.121186, 1.753174, 45.917638], [4.040244, 1.158865, 28.073217], [4.018299, 1.149108, 36.536033], [4.00752, 1.141576, 44.944114], [1.726007, 4.578565, 29.192457], [1.726403, 4.595892, 37.55796], [1.747771, 4.628723, 45.921331], [4.620333, 4.017311, 28.115647], [4.598904, 4.021608, 36.536033], [4.616972, 4.016168, 44.95687], [5.410399, 5.778386, 22.236962], [5.113012, 5.522511, 30.743965], [5.114736, 5.520367, 39.148101], [5.220454, 5.603309, 47.514675], [3.5181, 2.639858, 30.745589], [3.502468, 2.647867, 39.148101], [3.409834, 2.702169, 47.470979], [5.820549, -0.04589, 24.464558], [5.744852, 0.0, 32.844787], [5.743754, 0.00682, 41.23627], [2.862023, 2.854596, 24.474203], [2.872351, 2.8725, 32.844787], [2.873878, 2.879717, 41.235431], [2.897355, 2.916194, -0.073937], [5.748948, -0.008086, 28.648527], [5.744852, 0.0, 37.046996], [5.768968, 0.008462, 45.407773], [2.904369, 2.881092, 28.64878], [2.872352, 2.8725, 37.046996], [2.84662, 2.882905, 45.402083], [2.971773, 5.497517, 26.482099], [2.95122, 5.480859, 34.945892], [2.953859, 5.490646, 43.33846], [5.725889, 2.590255, 26.519871], [5.665982, 2.608359, 34.945892], [5.661986, 2.615688, 43.341219], [2.912475, 0.15114, 22.32022], [2.793001, 0.262412, 30.744626], [2.793482, 0.264141, 39.148101], [2.829596, 0.272545, 47.526189], [0.096968, 3.136238, 30.729841], [0.078721, 3.136641, 39.148101], [0.017833, 3.121488, 47.524506]]}}, "run_times": ["r²SCAN relaxation of a strained layer in the DFT code, 4 runs (20 atoms): 23 to 64 s each on 16 vCPUs (AMD EPYC, Intel Xeon).", "r²SCAN bands and permittivity of a strained layer in the DFT code, 2 runs (20 atoms): 128 to 135 s each on 16 vCPUs (Intel Xeon).", "r²SCAN, HSE06, dielectric-dependent hybrid and spin–orbit levels of a strained layer in the DFT code, 2 runs (20 atoms): 139 to 307 s each on 16 vCPUs (AMD EPYC, Intel Xeon).", "r²SCAN relaxation of the superlattice (120 atoms): 466 s on 16 vCPUs (Intel Xeon)."]}